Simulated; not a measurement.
{"formula": "SrPbBr2F2", "space_group": "P4mm", "property": "refractive index and optical absorption", "method": {"name": "r²SCAN with spin–orbit coupling, by independent particles, with the shift that would give HSE06's gap without the coupling, and without excitons, local fields or phonons", "program": "dft", "known_error": "In our tests it missed 15 measured gaps of compounds of Tl, Pb or Bi by 0.4 eV on average, mostly too low, and eight refractive indices were 4% too high."}, "notes": ["Each transition is smeared by 0.1 eV, which limits how well an onset is placed.", "In our tests on five halides of Tl or Pb, HSE06's gap with the coupling was 0.4 to 1.0 eV narrower than the measured one.", "The remaining notes are on the crystal's structure and ground state.", "Without spin–orbit coupling, the gap in r²SCAN of a halide of Tl or Pb is typically about 10% too narrow.", "With spin–orbit coupling a gap in r²SCAN is usually too narrow, so it needn't be nearer the real one than the gap without."], "structure": {"cell": {"a": 4.204, "c": 7.543}, "sites": [["Sr", "1a", 0, 0, 0], ["Pb", "1b", 0.5, 0.5, 0.373], ["Br", "1a", 0, 0, 0.5296], ["Br", "1b", 0.5, 0.5, 0.8322], ["F", "2c", 0.5, 0, 0.1784]], "relaxed_in": "r²SCAN", "starting_structure": "a calculated one from the Open Quantum Materials Database"}, "values": {"refractive_index_at_long_wavelengths": 2.02, "electronic_permittivity": 4.07, "refractive_index_at_589_nm": 2.09, "refractive_index_at_589_nm_by_polarisation": {"across c": 2.13, "along c": 2.01}, "birefringence_at_long_wavelengths": 0.1, "birefringence_at_589_nm": 0.118, "abbe_number": 19, "onset_of_direct_absorption_at_1_per_μm_eV": 3.89, "onset_above_band_gap_eV": 0.07, "onset_of_direct_absorption_at_10_per_μm_eV": 4.3, "direct_absorption_at_589_nm_per_μm": 0, "efficiency_of_an_ideal_solar_cell_0.5_μm_thick_by_direct_absorption_percent": 0.1}, "ground_state": {"method": "r²SCAN", "program": "dft", "energy_above_hull_meV_per_atom": 30, "magnetic_order": "none"}, "notes_on_the_results": {"notes": ["Every transition is moved up by 0.58 eV, which without the coupling would make the least direct gap 4.38 eV, as in HSE06. The coupling narrows r²SCAN's least direct gap by 0.50 eV, to 3.30 eV, which the shift makes 3.88 eV. It narrows r²SCAN's band gap by 0.51 eV, and the same change turns the 4.32 eV in HSE06 into 3.82 eV.", "Some polarisation reaches 1 per μm at 3.88 eV, and at 4.00 eV all of them do, a spread of 0.12 eV. By axis, it is first reached at 4.00 eV across c and 3.88 eV along c.", "Up to 11 eV, the mean ε₂, smoothed by 0.1 eV, has peaks of 4.5 at 4.9 eV, 4.3 at 6.7 eV and 4.1 at 8.3 eV.", "Without the coupling, by the same functional and shift, absorption would reach 1 per μm at 4.40 eV, which is 0.08 eV above its band gap of 4.32 eV; the spread between polarisations would be 0.36 eV; the index at 589 nm would be 2.04; the Abbe number would be 24.7; a film's efficiency would be 0.0%."]}, "run_times": {"this_property": ["r²SCAN single point, 2 runs (6 atoms): 7 s (64 k-points) and 8 s (294 k-points) on 4 vCPUs (Intel Xeon).", "HSE06 single point with band energies (6 atoms, 75 k-points, bands at 6 k-points): 16 s on 16 vCPUs (Intel Xeon).", "r²SCAN+SOC single point with band energies (6 atoms, 64 k-points, with a search for the band edges over many further k-points): 7 s on 16 vCPUs (Intel Xeon).", "r²SCAN+SOC single point with independent-particle optics (6 atoms, 216 k-points, 27,000-point k-mesh for the optics, 114 bands): 13 min on 16 vCPUs (Intel Xeon).", "r²SCAN single point with independent-particle optics (6 atoms, 216 k-points, 27,000-point k-mesh for the optics, 57 bands): 2.2 min on 16 vCPUs (Intel Xeon).", "r²SCAN single point with independent-particle optics (6 atoms, 128 k-points, 57 bands, k·p interpolation between the k-points): 29 s on 4 vCPUs (Intel Xeon).", "Together these used 4.3 vCPU-hours."]}}